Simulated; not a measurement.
{"formula": "C13H13NO2S", "space_group": "P-1", "property": "refractive index and optical absorption", "method": {"name": "r²SCAN+rVV10 by independent particles, moved to HSE06's gap, without excitons, local fields, phonons or spin–orbit coupling", "program": "dft", "known_error": "In our tests on three crystals of molecules or rare-gas atoms the refractive index was 6 to 9% too high, partly because their relaxed cells are denser than the measured ones."}, "notes": ["Local fields, which are strong in a molecule or a molecular ion, would lower the index most along its bonds, and can halve the birefringence, though they hardly changed a carbonate's.", "The onsets rest on HSE06's gap, which is too narrow in such crystals, and leave out excitons, which lower a real edge and so take back much of that error, or reverse it. In our two tests, that gap lay 0.3 and 0.4 eV above the measured edge of absorption.", "Coordinates of k are in the reciprocal axes of the conventional cell.", "The remaining notes are on the crystal's structure and ground state.", "In a crystal of molecules, the gap in r²SCAN+rVV10 was typically 35 to 45% narrower than by G₀W₀ in our tests."], "structure": {"cell": {"a": 7.158, "b": 8.218, "c": 10.271, "alpha": 104.56, "beta": 99.14, "gamma": 93.18}, "sites": [["C", "2i", 0.0662, 0.1785, 0.3538], ["C", "2i", 0.1769, 0.7668, 0.971], ["C", "2i", 0.1792, 0.8118, 0.1111], ["C", "2i", 0.193, 0.9136, 0.3924], ["C", "2i", 0.2059, 0.7509, 0.3338], ["C", "2i", 0.1992, 0.0444, 0.3139], ["C", "2i", 0.2154, 0.6042, 0.9099], ["C", "2i", 0.2151, 0.6955, 0.1898], ["C", "2i", 0.2512, 0.4867, 0.9866], ["C", "2i", 0.2506, 0.5319, 0.126], ["C", "2i", 0.2793, 0.3165, 0.7727], ["C", "2i", 0.3179, 0.1884, 0.9661], ["C", "2i", 0.4032, 0.1239, 0.335], ["H", "2i", 0.0812, 0.8776, 0.6705], ["H", "2i", 0.0807, 0.2754, 0.2993], ["H", "2i", 0.1022, 0.2375, 0.4636], ["H", "2i", 0.1439, 0.8576, 0.9127], ["H", "2i", 0.19, 0.9609, 0.5002], ["H", "2i", 0.196, 0.1551, 1.0092], ["H", "2i", 0.2095, 0.6576, 0.3923], ["H", "2i", 0.2764, 0.4415, 0.1861], ["H", "2i", 0.3407, 0.0826, 0.8842], ["H", "2i", 0.41, 0.2205, 0.279], ["H", "2i", 0.4446, 0.2202, 0.0457], ["H", "2i", 0.4529, 0.1829, 0.4438], ["H", "2i", 0.497, 0.0275, 0.3017], ["O", "2i", 0.1311, 0.9685, 0.1675], ["O", "2i", 0.304, 0.1923, 0.6862], ["N", "2i", 0.2836, 0.3301, 0.9086], ["S", "2i", 0.2299, 0.5155, 0.7395]], "relaxed_in": "r²SCAN+rVV10", "starting_structure": "a measured one from the Crystallography Open Database"}, "values": {"refractive_index_at_long_wavelengths": 1.82, "electronic_permittivity": 3.32, "refractive_index_at_589_nm": 1.9, "refractive_index_at_589_nm_by_polarisation": {"at 16° from a": 1.56, "at 34° from b": 1.86, "at 47° from c": 2.22}, "birefringence_at_long_wavelengths": 0.538, "birefringence_at_589_nm": 0.657, "abbe_number": 13, "onset_of_direct_absorption_at_1_per_μm_eV": 3.61, "onset_above_band_gap_eV": 0.0, "onset_of_direct_absorption_at_10_per_μm_eV": 3.63, "direct_absorption_at_589_nm_per_μm": 0, "efficiency_of_an_ideal_solar_cell_0.5_μm_thick_by_direct_absorption_percent": 0.9}, "ground_state": {"method": "r²SCAN+rVV10", "program": "dft", "energy_above_hull_meV_per_atom": 177, "magnetic_order": "none"}, "notes_on_the_results": {"notes": ["Every transition is moved up by 0.74 eV, which makes the least direct gap 3.61 eV, as in HSE06. That is also its band gap.", "The transition across r²SCAN+rVV10's least direct gap, at the zone-boundary point k = (0, 0, 0.5), is allowed: its Kane energy 2|p|²/m is 1.06 eV, as a mean over polarisations.", "The polarisations' onsets lie close together: their spread, from where one reaches 1 per μm to where all do, is 0.08 eV.", "Up to 11 eV, the mean ε₂, smoothed by 0.1 eV, has 8 peaks, of which the lowest in energy and the most prominent are 4.0 at 3.8 eV, 4.3 at 4.5 eV, 2.4 at 5.5 eV and 1.9 at 8.7 eV.", "The remaining notes are on the crystal's structure and ground state.", "Its volume ends 7% smaller than in the measured structure from which it began. The calculation leaves out thermal and zero-point expansion."]}, "run_times": {"this_property": ["HSE06 single point with band energies (60 atoms, 18 k-points, bands at 7 k-points): 37 s on 32 vCPUs (Intel Xeon).", "r²SCAN+rVV10 single point with independent-particle optics (60 atoms, 36 k-points, 230 bands, k·p interpolation between the k-points): 40 s on 16 vCPUs (Intel Xeon).", "r²SCAN+rVV10 single point with independent-particle optics (60 atoms, 36 k-points, 1 k-point for the optics, 83 empty bands): 35 s on 16 vCPUs (Intel Xeon).", "Together these used 40 vCPU-minutes."]}}